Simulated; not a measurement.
{"formula": "La2Mg6Si3", "space_group": "P-62m", "property": "optical response and colour of a metal", "method": {"name": "r²SCAN", "program": "dft", "known_error": "In our tests on 21 metals, its reflectance near 633 nm missed the measured one by 4 percentage points in the median, but by 19 to 28 in copper, TiN and AuAl₂, and in an earlier test by 38 in VN."}, "notes": ["The spectrum is that of independent particles, without local fields or spin–orbit coupling. The free electrons' damping isn't calculated, but taken as 0.1 eV. The transitions between bands are smeared by 0.1 eV, and their lifetimes, which would smooth peaks and dips, are left out.", "A reflectance is a flat surface's at normal incidence, and the colour is that of its mirror reflection in daylight. They and ε are means over polarisations. The film is free-standing and has that mean ε, and the sunlight is AM1.5G. The sphere is far smaller than the wavelength, and a value for a range is a mean over photon energy. The dip is the lowest clear local minimum from 390 to 750 nm, and its place is only rough.", "r²SCAN misplaces the f levels of La, so the transitions from or to them are unreliable."], "caution": "Some of these results are doubtful; see the notes after them.", "values": {"unscreened_plasma_energy_of_free_electrons_eV": null, "polarisation_of_plasmon_and_onset": "none, as they are those of the mean ε", "lowest_plasmon_eV": null, "interband_onset_eV": null, "reflectance_percent": {"450 nm": 53, "550 nm": 59, "633 nm": 60, "650 nm": 60}, "permittivity_at_633_nm": {"ε1": 3.0, "ε2": 33}, "dip_in_reflectance": {"wavelength_nm": 480, "reflectance_percent": 52}, "interband_ε2": {"0.5 eV": 8.4, "0.75 eV": 21, "1 eV": 27, "1.25 eV": 30, "1.5 eV": 24, "2 eV": 32, "3 eV": 19, "5 eV": 5.0}, "colour_CIELAB": {"L*": 81, "a*": 2, "b*": 5, "C*": 5}, "sunlight_absorbed_by_an_opaque_piece_percent": 44, "daylight_through_a_10_nm_film_percent": 18, "width_of_hyperbolic_range_eV": 0.0, "absorption_of_a_small_sphere_in_water_um2_per_um3": {"400 to 700 nm": 12, "700 to 1350 nm": 3.1}, "mean_interband_ε2_from_800_to_2500_nm": 24}, "structure": {"cell": {"a": 8.214, "c": 4.352}, "sites": [["La", "2c", "1/3", "2/3", 0], ["Mg", "3f", 0.2056, 0, 0], ["Mg", "3g", 0.7071, 0, 0.5], ["Si", "3g", 0.3862, 0, 0.5]], "relaxed_in": "r²SCAN", "starting_structure": "a calculated one from the Open Quantum Materials Database"}, "ground_state": {"method": "r²SCAN", "program": "dft", "energy_above_hull_meV_per_atom": 23, "magnetic_order": "none"}, "notes_on_the_results": {"notes": ["In this method it is a semimetal, whose few free carriers depend on how the Fermi level is smeared. Their plasma energy comes out about 1.4 eV (1.3 across c and 1.6 along c), which is too rough to count as a value, and the plasmon gets none either.", "Up to 8 eV, the mean ε₂ of the transitions between bands has local peaks of 31 at 1.2 eV and 36 at 1.8 eV. It is already over 1 at 0.3 eV, the lowest energy that is looked at, so no onset is given.", "The absorption of a small sphere of it in water has no strong, clear peak between 0.5 and 5 eV, but rises to 96 μm² per μm³ by 5 eV. The sphere's plasmon needs ε₁ near −3.5 and a small ε₂.", "From 2.52 eV to 2.91 eV, ε₁ is negative for one polarisation and positive for another, and that is the widest of several such stretches. But to count as hyperbolic it has to be larger in size than ε₂ in both, and no such range is 0.05 eV wide. Within that stretch it comes nearest at 2.68 eV, where ε is 1.3 + 18i across c and −2.0 + 20i along c."]}, "run_times": {"this_property": ["r²SCAN single point with independent-particle optics (11 atoms, 270 k-points, 144 bands, k·p interpolation between the k-points): 1.8 min on 4 vCPUs (AMD EPYC)."]}}